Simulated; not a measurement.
{"formula": "Ba2CuCr2F14", "space_group": "C2/c", "property": "altermagnetism and spin splitting", "method": {"name": "r²SCAN+U (U = 3 eV on Cu and 1 eV on Cr)", "program": "dft", "known_error": "Its classing of a given order agreed with a second analysis for all 137 antiferromagnets in our tests, and r²SCAN overstated the largest splitting by 40% in the one metal that we set against photoemission (Yang et al., arXiv:2405.12575)."}, "notes": ["These values belong to the calculated collinear order, which may well not be the real one, and another order would have others.", "The remaining notes are on the crystal's structure and ground state.", "In our tests on five chlorides and bromides, the gap in r²SCAN with a U was up to 1.5 eV too narrow. We have tested no fluoride, whose gap may be several eV too narrow.", "r²SCAN+U can choose the wrong magnetic order, or give one to a crystal that really has none."], "caution": "The crystal's structure or ground state is in some doubt; see the notes after the results.", "structure": {"cell": {"a": 14.005, "b": 5.163, "c": 15.011, "beta": 91.64}, "sites": [["Ba", "8f", 0.1776, 0.4498, 0.1226], ["Cu", "4a", 0, 0, 0], ["Cr", "8f", 0.1253, 0.4877, 0.3766], ["F", "8f", 0.008, 0.4362, 0.8407], ["F", "8f", 0.0657, 0.0555, 0.1057], ["F", "8f", 0.0785, 0.3191, 0.4794], ["F", "8f", 0.1389, 0.2001, 0.3143], ["F", "8f", 0.1341, 0.2175, 0.9457], ["F", "8f", 0.1814, 0.3316, 0.7841], ["F", "8f", 0.2462, 0.4315, 0.4253]], "relaxed_in": "r²SCAN+U (U = 3 eV on Cu and 1 eV on Cr)", "starting_structure": "a calculated one from the Materials Project"}, "values": {"is_altermagnet": true, "largest_spin_moment_within_a_sphere_μB": 1.6, "wave_type": "d", "mean_splitting_in_the_top_1_eV_of_filled_states_eV": 0.012, "mean_splitting_in_the_bottom_1_eV_of_empty_states_eV": 0.008, "largest_splitting_in_those_filled_states_eV": 0.088, "is_clearly_below_other_sorts_of_order": false, "best_other_order_less_best_altermagnet_meV_per_magnetic_atom": 0.0}, "ground_state": {"method": "r²SCAN+U", "program": "dft", "energy_above_hull_meV_per_atom": 46, "magnetic_order": "antiferromagnetic", "kind_of_order_is_decided_in_this_method": false}, "notes_on_the_results": {"notes": ["In the calculated order, spins are opposed in all of the Cr–Cu pairs at 3.61 Å and in all at 3.70 Å. The real crystal's pattern can be another.", "It is an altermagnet, of d-wave type. No translation or inversion takes one spin's atoms to the other's, but a twofold rotation does. So the two spins' bands are split, with a sign that changes across two surfaces through Γ. Of the orders that were searched, the best that isn't an altermagnet lies within 0.5 meV per Cu or Cr atom of it, which is too close to rank. That compares the best order of each sort on the structure and k-points of the search's rougher runs, and so leaves out what each gains by relaxing. The two oppose about the same shares of the near pairs of spins, so a list of orders by those shares may show them as one. An order that alternates from cell to cell is no altermagnet. For each of the 5 distinct ways to double the cell, the one that is most like this order was also run, with no atom moved from this order's own relaxed structure. The lowest of those, which alternates across the (001) planes, lies within 0.5 meV per Cu or Cr atom of it, which is too close to rank. The energy that is given for the best other order counts the lowest of the doubled cells too.", "The splittings leave out spin–orbit coupling, and are between each band and the same band of the other spin at its k-point. A mean splitting is over a mesh of 251 k-points that is skewed to keep off the planes where symmetry allows no splitting. The largest splitting found in the top 1 eV of the filled states is 0.088 eV, between −0.10 and −0.02 eV from the valence top, at a point near k = (0.5, 0.33, −0.5). Bands are paired in order of energy, which understates a splitting where they cross. Here k is in the reciprocal axes of the conventional cell.", "The remaining notes are on the crystal's structure and ground state.", "The magnetic order is undecided, since the lowest states are too close to rank with confidence."]}, "run_times": {"this_property": ["r²SCAN+U single point with band energies (38 atoms, 80 k-points, bands at 125 k-points, spin-polarised): 2.1 min on 16 vCPUs (AMD EPYC).", "r²SCAN+U single point, 6 runs (spin-polarised): from 40 s (38 atoms, 40 k-points) to 2.2 min (76 atoms, 20 k-points) on 16 vCPUs (AMD EPYC), summing to 6.8 min.", "Together these used 2.4 vCPU-hours."]}}